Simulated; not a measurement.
{"formula": "LaRhCuSi2", "space_group": "I-4m2", "property": "orbital make-up of the electronic states", "method": {"name": "r²SCAN, with Löwdin's projections of the states", "program": "our DFT code", "known_error": "In our tests on 61 crystals, our DFT code and VASP agreed within 0.05 eV on a centre and 1 point on a share nine times in ten, but another choice of orbitals often changes a share by 10 to 60% of itself, and typically moves a centre by 0.1 eV, or by 0.3 for an early metal's d and 0.7 for a metal's p."}, "notes": ["Our DFT code projects the states on free atoms' orbitals, made orthogonal by Löwdin's method, and our own script averages over energy, so counts and shares are approximate.", "A shell's centre is the mean energy of the middle 80% of its filled states, over all its element's atoms, and its marks are the means around their 10% and 90% points. Its count includes its share of the bonds, so a formally empty shell has one too.", "Energies are from the Fermi level, and states are counted down to −12 eV, or −17 for La 5d and Si 3p. A shell may have gaps between its marks, so its centre is a mean and needn't be a level. Weight in a distant band can pull a mark far out, and the centre too.", "Densities of states are of both spins, and are converged to about 5%, except beside narrow peaks and in dips. Those at the Fermi level are averaged over about 0.1 eV, so beside a steep edge they take in its tail.", "The rest of the states lies in shells that aren't named, such as most elements' outer s, or in no orbital, as between the atoms. Most metals' empty p shells aren't projected on, so their neighbours' counts and shares take in part of that weight.", "The d shell of La is wide enough to take in part of the neighbours' states, so its weight in the filled states and at the Fermi level can be too high.", "The f shell of La is empty in the free atom, so its count is mixed in from other states, and its weight in the filled states and at the Fermi level depends much on the projection."], "values": {"filled_shells": {"La 5d": {"electrons_per_atom": 2.3, "centre_eV": -2.7, "lower_mark_eV": -8.0, "upper_mark_eV": -0.3}, "La 4f": {"electrons_per_atom": 0.2, "centre_eV": -2.17, "lower_mark_eV": -5.6, "upper_mark_eV": -0.2}, "Rh 4d": {"electrons_per_atom": 8.4, "centre_eV": -2.81, "lower_mark_eV": -4.9, "upper_mark_eV": -0.8}, "Cu 3d": {"electrons_per_atom": 9.7, "centre_eV": -3.55, "lower_mark_eV": -4.5, "upper_mark_eV": -2.5}, "Si 3p": {"electrons_per_atom": 3.0, "centre_eV": -3.3, "lower_mark_eV": -6.7, "upper_mark_eV": -0.6}}, "states_at_the_fermi_level_per_eV_per_atom": 0.65, "mean_states_per_eV_per_atom_in_ranges_from_the_fermi_level": {"−1.5 to 0 eV": 0.65, "−0.3 to 0 eV": 0.6, "0 to 0.3 eV": 0.52, "0 to 1.5 eV": 0.35}, "shares_at_the_fermi_level_percent": {"Rh 4d": 33, "Si 3p": 26, "La 5d": 23, "Cu 3d": 6, "La 4f": 3, "the rest": 10}, "states_at_the_fermi_level_per_eV_per_atom_of_its_element": {"La 5d": 0.74, "La 4f": 0.082, "Rh 4d": 1.07, "Cu 3d": 0.21, "Si 3p": 0.42}}, "structure": {"cell": {"a": 4.182, "c": 9.938}, "sites": [["La", "2a", 0, 0, 0], ["Rh", "2c", 0, 0.5, 0.25], ["Cu", "2d", 0, 0.5, 0.75], ["Si", "4e", 0, 0, 0.3741]], "relaxed_in": "r²SCAN", "starting_structure": "a calculated one from the Alexandria database"}, "ground_state": {"method": "r²SCAN", "program": "our DFT code", "energy_above_hull_meV_per_atom": 76, "magnetic_order": "none"}, "notes_on_the_results": {"notes": ["Within 1.5 eV of the Fermi level the density of states, per eV and atom and averaged over about 0.1 eV, is highest (0.99) at −0.65 eV. It stays above half of that from −0.88 to +0.18 eV. Within 1.5 eV of the Fermi level it is lowest (0.19) at +1.35 eV."]}, "run_times": {"this_property": ["Our DFT code, r²SCAN single point with density of states (5 atoms, 9×9×9 k-mesh, 17×17×17 k-mesh for the density of states): 56 s on 4 vCPUs (AMD EPYC)."]}}